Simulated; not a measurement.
{"kind": "a ferroelectric domain wall in a random alloy", "material": "Al₀.₉₁₇B₀.₀₈₃N", "phase": "wurtzite (P6₃mc), whose non-polar parent has flat hexagonal layers. That phase is assumed, and needn't be the stable one, nor switch in practice", "condition": "on its own relaxed lattice", "wall": "180° wall on (10-10), the zigzag inversion boundary IDB*", "method": "Plane-wave PAW DFT at 0 K, with no applied field and no zero-point energy, in the DFT code, whose builds are named with the runs below. The main method is r²SCAN+rVV10, on whose forces the structures were relaxed. The periodic cell has 216 sites and two walls, and is 24 Å long. It holds one random arrangement (number 3), with the guests spread evenly over the planes, and its lattice is the single domain's, relaxed in the host's shape. The wall's energy is the mean of four walls, from two cells in which the domains have changed places, so that the alloy's local preference for either domain cancels. One wall was then put at four places, 2.7 Å apart, which climbing elastic bands join, with the wall held flat, so that all the rows of atoms in one plane reverse together. A wall that moves row by row meets lower barriers. The learned potential PET-MAD proposed starts and steps. It relaxed 6 shaken copies of each single domain, 11 of each place of the wall and several starting paths for each band, and DFT tried the lowest. A copy of a single domain in which a row had reversed wasn't counted, though in a rich alloy one can be lower. The values in r²SCAN, PBEsol, LDA and HSE06 are single points on the main method's structures, stretched as each one's lattice of the pure host is, which tend to agree better than separate relaxations would. In a rich alloy the pure host's stretch leaves the other methods under stress. The DFT code's energies are on a shifted 2×2×1 k-mesh, at a cutoff of 540 eV (510 in HSE06). Its search for lower electronic states was on for each of those points, which were closed shells, without spin.", "numerical_checks": "One arrangement in a small cell is only a sample. Along one series of AlScN the wall's energy strayed from a smooth trend by up to about 20%. Barriers hold only for the cell that is named, since in AlN eight lone defects' effects on one changed by 100% of their mean size, on average, in a cell of twice the area.", "series": ["The 180° wall on (10-10), the zigzag inversion boundary IDB*, in AlN alloyed with B, in arrangement 3, changing the share of its Al that is replaced", "The 180° wall on (10-10), the zigzag inversion boundary IDB*, in AlN with about 8% of its Al replaced, in arrangement 3, changing the guests"], "lab_check": "No measured barrier or binding energy was found, nor any directly measured wall energy, so those are unchecked. The main method met five of six marks on walls' structure and gap, which were set beforehand. At GaN's (10-10) wall one domain's Ga layers lie 7.5 pm along c from the other's N layers, against a measured 8 ± 1 (7% less), and the wall expands by 4.7 pm, against 0 ± 4, which is the miss (1.7% of the planes' spacing; Labat et al., doi:10.1021/acsnano.5b03857). That plane is lower than (11-20), as is seen. The gap there is unchanged within 0.4%, where luminescence suggests a fall of 0.55% (arXiv:1607.04036). That met its mark only barely, so small changes of a gap shouldn't be trusted. In GaN with 31% Sc, the steps between facing columns are 2% larger for the metals, and 15% smaller for N, than those imaged in a film that its authors modelled at that share (arXiv:2312.08645).", "wall_energy_mJ_per_m2": {"r²SCAN+rVV10": 251, "r²SCAN": 238, "PBEsol": 245, "LDA": 259, "HSE06": 240}, "mean_barrier_of_the_three_steps_in_both_directions_mJ_per_m2": {"r²SCAN+rVV10": 512, "r²SCAN": 510, "PBEsol": 474, "LDA": 498, "HSE06": 508}, "agreement": "The methods agree on the sign of the wall's energy, and span 8% of the largest value. The methods agree on the sign of the mean barrier to one step of the wall, and span 7% of the largest value.", "frame": "The wall lies in the xy plane, with the domain A above it and B below, and a step moves it upwards, so that B grows. From the non-polar parent, A's cations are shifted against its anions towards +x, and B's towards −x, and at a 90° wall both towards +z as well. A row is a line of atoms along x.", "steps": [{"band": 1, "cations_in_the_rows_that_reverse": {"Al": 11, "B": 1}, "barrier_upwards_and_downwards_eV": {"r²SCAN+rVV10": [2.717, 2.833], "r²SCAN": [2.692, 2.82], "PBEsol": [2.599, 2.69], "LDA": [2.706, 2.788], "HSE06": [2.716, 2.845]}}, {"band": 2, "cations_in_the_rows_that_reverse": {"Al": 11, "B": 1}, "barrier_upwards_and_downwards_eV": {"r²SCAN+rVV10": [2.925, 2.946], "r²SCAN": [2.933, 2.934], "PBEsol": [2.671, 2.741], "LDA": [2.757, 2.845], "HSE06": [2.891, 2.91]}}, {"band": 3, "cations_in_the_rows_that_reverse": {"Al": 11, "B": 1}, "barrier_upwards_and_downwards_eV": {"r²SCAN+rVV10": [2.984, 2.882], "r²SCAN": [2.975, 2.908], "PBEsol": [2.778, 2.592], "LDA": [2.886, 2.659], "HSE06": [2.947, 2.829]}}], "in_r²SCAN+rVV10": {"lattice_Å": {"a": 3.061, "c": 4.909}, "shift_between_the_domains_as_a_share_of_the_pure_host's": 0.994, "wall's_area_in_the_cell_Å2": 90.2, "pure_host's_wall_energy_mJ_per_m2": 257, "bonds_and_charges": {"about": "An ion's neighbours are the counter-ions within 1.27 times the mean of its three shortest bonds.", "in_a_single_domain": {"Al": {"ions_by_number_of_neighbours": {"4": 99}, "shortest_mean_longest_bond_Å": [1.84, 1.884, 1.963], "least_and_most_Bader_charge": [2.49, 2.51]}, "N": {"least_and_most_Bader_charge": [-2.51, -2.26]}, "B": {"ions_by_number_of_neighbours": {"4": 9}, "shortest_mean_longest_bond_Å": [1.592, 1.67, 1.807], "least_and_most_Bader_charge": [2.15, 2.2]}}, "within_2.9_Å_of_the_walls": {"Al": {"ions_by_number_of_neighbours": {"4": 44}, "shortest_mean_longest_bond_Å": [1.83, 1.878, 1.964], "least_and_most_Bader_charge": [2.49, 2.51]}, "N": {"least_and_most_Bader_charge": [-2.52, -2.28]}, "B": {"ions_by_number_of_neighbours": {"4": 4}, "shortest_mean_longest_bond_Å": [1.615, 1.652, 1.744], "least_and_most_Bader_charge": [2.17, 2.23]}}}}, "gap_on_the_k-mesh,_which_misses_Γ,_in_a_single_domain_and_with_the_walls_eV": {"r²SCAN+rVV10": [5.58, 5.49], "HSE06": [6.34, 6.26]}, "structure_in_r²SCAN+rVV10": {"about": "The atoms within 2.9 Å of the plane where the domains were joined, in Å.", "cell": [[9.818, 0.0, 0.0], [0.0, 9.184, 0.0], [0.091, 1.542, 23.912]], "atoms": ["Al -0.374 6.132 -1.786", "N 2.682 6.141 -1.791", "Al -0.335 0.017 -1.725", "N 2.577 0.193 -1.657", "Al -0.257 3.028 -1.738", "N 2.522 2.886 -1.849", "Al 4.552 6.123 -1.766", "N 7.566 6.137 -1.823", "Al 4.483 0.057 -1.720", "N 7.609 0.006 -1.803", "Al 4.446 3.014 -1.756", "N 7.672 3.038 -1.768", "Al 2.112 7.692 -0.926", "N 0.212 7.648 -0.922", "B 1.963 1.515 -0.929", "N 0.354 1.516 -0.779", "Al 2.104 4.548 -0.992", "N 0.211 4.608 -0.938", "Al 7.015 7.669 -0.938", "N 5.096 7.677 -0.910", "Al 7.025 1.528 -0.912", "N 5.138 1.549 -0.887", "Al 7.041 4.580 -0.933", "N 5.105 4.564 -0.916", "Al 0.345 7.692 0.918", "N 2.245 7.652 0.916", "B 0.478 1.535 0.856", "N 2.110 1.545 0.736", "Al 0.351 4.561 0.902", "N 2.256 4.598 0.873", "Al 5.239 7.672 0.948", "N 7.160 7.677 0.923", "Al 5.249 1.533 0.959", "N 7.124 1.512 0.966", "Al 5.243 4.583 0.945", "N 7.167 4.592 0.953", "Al 2.766 9.218 1.721", "N -0.130 9.374 1.652", "Al 2.775 3.044 1.706", "N -0.121 2.878 1.646", "Al 2.818 6.121 1.768", "N -0.223 6.123 1.771", "Al 7.790 9.193 1.791", "N 4.651 9.198 1.816", "Al 7.793 3.024 1.766", "N 4.649 3.055 1.799", "Al 7.728 6.157 1.810", "N 4.704 6.126 1.819"]}, "run_times": ["r²SCAN+rVV10 relaxation of the unit cell, with starts or steps proposed by the learned potential PET-MAD, and its Berry phases (4 atoms): 26 s on 8 vCPUs (AMD EPYC).", "r²SCAN+rVV10 relaxations and elastic bands of a clean wall in the DFT code, with starts or steps proposed by the learned potential PET-MAD (36 atoms): 259 s on 8 vCPUs (AMD EPYC).", "r²SCAN+rVV10 single points, with a search for lower electronic states (36 atoms): 39 s on 8 vCPUs (AMD EPYC).", "r²SCAN+rVV10 relaxations of the alloy's two single domains, in the DFT code, with starts or steps proposed by the learned potential PET-MAD (216 atoms): 375 s on 16 vCPUs (AMD EPYC).", "r²SCAN+rVV10 relaxations of the alloy with the wall at one place, in the DFT code, with starts or steps proposed by the learned potential PET-MAD, 5 runs (216 atoms): 149 to 333 s each on 16 vCPUs (AMD EPYC).", "r²SCAN+rVV10 elastic bands of one step of the wall, in the DFT code, with starts or steps proposed by the learned potential PET-MAD, 3 runs (216 atoms): 1,499 to 2,766 s each on 16 vCPUs (AMD EPYC, Intel Xeon).", "r²SCAN+rVV10 single points, with a search for lower electronic states (216 atoms): 485 s on 16 vCPUs (Intel Xeon).", "r²SCAN relaxation of the unit cell, with starts or steps proposed by the learned potential PET-MAD, and its Berry phases (4 atoms): 22 s on 8 vCPUs (AMD EPYC).", "r²SCAN single points, with a search for lower electronic states (216 atoms): 251 s on 16 vCPUs (AMD EPYC).", "PBEsol relaxation of the unit cell, with starts or steps proposed by the learned potential PET-MAD, and its Berry phases (4 atoms): 20 s on 8 vCPUs (AMD EPYC).", "PBEsol single points, with a search for lower electronic states (216 atoms): 170 s on 16 vCPUs (AMD EPYC).", "LDA relaxation of the unit cell, with starts or steps proposed by the learned potential PET-MAD, and its Berry phases (4 atoms): 17 s on 8 vCPUs (AMD EPYC).", "LDA single points, with a search for lower electronic states (216 atoms): 162 s on 16 vCPUs (AMD EPYC).", "HSE06 relaxation of the unit cell, with starts or steps proposed by the learned potential PET-MAD (4 atoms): 19 s on 8 vCPUs (AMD EPYC).", "HSE06 single points, with a search for lower electronic states (216 atoms): 101 s on one H200."]}